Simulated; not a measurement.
{"property": "segregation of a dopant, solute or vacancy to a planar fault", "host": "Ti", "host_structure": "hcp", "fault": "I2 stacking fault on (0 0 0 1)", "guest": "V on a site of Ti", "series": ["Guests on sites of Ti at the I2 stacking fault on (0 0 0 1) in hcp Ti"], "definition": "A segregation energy is that of the cell with the guest at a site, less that with it at the reference, 10.5 Å from the fault's middle. A negative one means that the fault binds the guest.", "method": "r²SCAN, with plane waves and PAW, in a fixed periodic cell of 120 sites, in which the faults lie 23 Å apart and the guest 10.2 Å from its images. The learned potential PET-MAD, which knows no charge, relaxed 15 starts, with the guest or its neighbours pushed off each site. r²SCAN relaxed every atom, from each ideal site, keeping each start's symmetry. The plane waves faded out smoothly about a cutoff of 390 eV, with Gaussian smearing of 0.2 eV, and energies are taken to zero width. It was relaxed on 3×3×1 k-points, and its energy is on 6×6×2. The DFT code's search for lower electronic states ran on each final structure, on the coarser mesh, and included magnetic ones. PBEsol and RPBE repeated the main sites as single points on r²SCAN's structures, at 360 and 360 eV. The structures were scaled by 0.989 for PBEsol and 1.011 for RPBE, which brings the pure host to that functional's own volume. There is no spin–orbit coupling, and no vibration or temperature. Neighbours are listed out to 3.51 Å, or to 1.22 times the nearest one's distance if that is more. As the guest left the centre of a far site, it was also pushed that way at each site where it had stayed at the centre, and the opposite way to its move at every site, and relaxed again.", "known_errors": "No segregation energy has been checked directly. The changes that they imply in an intrinsic fault's energy missed their check against four measured alloys of Cu and Ag, with 5 to 10% of solute: all fell, as measured, but the median error was 75% (8 mJ/m²), and the three of Cu fell too far. Wider or longer cells, or denser k-meshes, moved the energies of ten substitutional solutes in nonmagnetic elemental metals by 0.005 eV (5%) on average, and at most by 0.02. Larger cells weren't tried in compounds. A search with three times the starts and no symmetry changed one of 13 cases drawn at random, none of them an interstitial, by over 0.01 eV. That was Ni in TiN, by 0.06, which can leave its site in several directions. A metal's expansion is an estimate, corrected by the finer mesh's stress and a guessed stiffness, and can differ by 0.05 Å from its relaxed structure's.", "doubts": ["Some of these results are doubtful; see the notes after them."], "segregation_energy_on_the_site_nearest_the_fault's_middle_eV": {"r2SCAN": -0.183}, "sites": [{"height_ang": -1.17, "segregation_energy_eV": {"r2SCAN": -0.183}, "r2SCAN": {"without_the_guest": {"stacking": "cubic", "neighbours_ang": "3 Ti at 2.888, 3 Ti at 2.895, 6 Ti at 2.936"}, "neighbours_ang": "5 Ti at 2.878, 1 Ti at 2.883, 6 Ti at 2.939", "move_off_the_site_ang": 0.01, "moment_muB": 1.84, "segregation_on_the_coarser_mesh_eV": -0.169}}, {"height_ang": -3.51, "segregation_energy_eV": {"r2SCAN": -0.083}, "r2SCAN": {"without_the_guest": {"stacking": "hexagonal", "neighbours_ang": "3 Ti at 2.883, 3 Ti at 2.888, 6 Ti at 2.936"}, "neighbours_ang": "2 Ti at 2.835, 2 Ti at 2.859, 2 Ti at 2.865, 1 Ti at 2.890, 2 Ti at 2.914, 1 Ti at 2.926, 2 Ti at 2.992", "move_off_the_site_ang": 0.09, "moment_muB": 1.88, "segregation_on_the_coarser_mesh_eV": -0.075}}, {"height_ang": -5.84, "segregation_energy_eV": {"r2SCAN": -0.012}, "r2SCAN": {"without_the_guest": {"stacking": "hexagonal", "neighbours_ang": "3 Ti at 2.868, 3 Ti at 2.883, 6 Ti at 2.936"}, "neighbours_ang": "2 Ti at 2.823, 2 Ti at 2.829, 2 Ti at 2.842, 1 Ti at 2.905, 1 Ti at 2.916, 2 Ti at 2.924, 2 Ti at 3.002", "move_off_the_site_ang": 0.11, "moment_muB": 1.78, "segregation_on_the_coarser_mesh_eV": -0.011}}, {"height_ang": -8.16, "segregation_energy_eV": {"r2SCAN": 0.0}, "r2SCAN": {"without_the_guest": {"stacking": "hexagonal", "neighbours_ang": "3 Ti at 2.868, 3 Ti at 2.876, 6 Ti at 2.936"}, "neighbours_ang": "2 Ti at 2.819, 2 Ti at 2.825, 2 Ti at 2.839, 1 Ti at 2.897, 1 Ti at 2.905, 2 Ti at 2.920, 2 Ti at 3.013", "move_off_the_site_ang": 0.12, "moment_muB": 1.75, "segregation_on_the_coarser_mesh_eV": 0.002}}, {"height_ang": -10.48, "role": "the reference", "stands_at_eV": 0.0, "r2SCAN": {"without_the_guest": {"stacking": "hexagonal", "neighbours_ang": "3 Ti at 2.871, 3 Ti at 2.876, 6 Ti at 2.936"}, "neighbours_ang": "4 Ti at 2.822, 2 Ti at 2.832, 2 Ti at 2.908, 2 Ti at 2.920, 2 Ti at 3.018", "move_off_the_site_ang": 0.12, "moment_muB": 1.76}}], "change_in_the_fault's_energy_for_each_percent_of_those_sites_mJ_per_m2": {"about": "It's an estimate for dilute guests spread at random, with no segregation. One part sums the energies on the 6 atomic planes of Ti nearest the fault, and is uncertain by about 0.6, from the reference alone. The other is from the fault's own stress, as each per cent changes the lattice by −0.042%, taken as alike along all axes.", "r2SCAN": -12.2, "its_parts": {"from_the_sites": -11.9, "from_the_lattice": -0.3}}, "relaxation_volume_at_the_reference_from_the_cell's_pressure_r2SCAN_ang3": -2.2, "clean_fault_r2SCAN": {"energy_mJ_per_m2": 343, "expansion_along_the_normal_ang": 0.08, "volume_for_each_site_ang3": 17.38}, "perfect_crystal_r2SCAN": {"space_group": "P6_3/mmc (194)", "unstrained_cell_to_which_the_indices_refer": {"a_ang": 2.936, "b_ang": 2.936, "c_ang": 4.639, "alpha": 90.0, "beta": 90.0, "gamma": 120.0}, "bulk_modulus_at_fixed_shape_and_sites_GPa": 117}, "structures_r2SCAN": {"about": "The atoms are those nearest the guest, in Å from it, with z along the fault's normal.", "cell_ang": [[8.808, -5.085, 0.0], [0.0, 10.17, 0.0], [-1.468, -0.848, 23.278]], "at_a_height_of_-1.17_ang": ["V 0.000 0.000 0.000", "Ti -1.447 -0.835 -2.344", "Ti 1.447 -0.835 -2.344", "Ti 0.001 1.671 -2.344", "Ti 0.003 -1.688 2.332", "Ti -1.461 0.847 2.332", "Ti 1.468 0.848 2.332", "Ti 1.469 -2.544 -0.014", "Ti -1.469 2.544 -0.014", "Ti 1.471 2.544 -0.014", "Ti 2.939 0.001 -0.014", "Ti -1.469 -2.545 -0.015", "Ti -2.939 0.000 -0.015", "Ti -2.936 -1.695 2.342", "Ti 2.942 -1.695 2.343", "Ti 0.003 3.396 2.343", "Ti 0.000 -3.404 -2.351", "Ti -2.948 1.702 -2.351", "Ti 2.949 1.703 -2.351", "Ti 0.001 0.001 -4.663", "Ti -1.462 -0.844 4.668", "Ti 1.468 -0.844 4.667", "Ti 0.003 1.693 4.667", "Ti -1.464 -4.228 2.338", "Ti -4.393 0.846 2.338", "Ti 1.471 -4.228 2.338", "Ti -2.926 3.388 2.338", "Ti 2.941 -3.382 -2.343", "Ti 4.400 -0.856 -2.343", "Ti -1.458 4.238 -2.343"], "at_the_reference": ["V 0.000 0.000 0.000", "Ti 1.343 -0.913 2.308", "Ti 1.341 -0.912 -2.310", "Ti -0.119 1.620 2.308", "Ti -0.120 1.617 -2.310", "Ti 1.359 2.485 -0.005", "Ti 2.832 -0.066 -0.005", "Ti -1.550 -0.895 2.291", "Ti -1.549 -0.894 -2.293", "Ti 1.333 -2.598 -0.005", "Ti -1.584 2.453 -0.005", "Ti -1.538 -2.597 -0.005", "Ti -3.018 -0.033 -0.005", "Ti 2.830 1.634 2.307", "Ti 2.831 1.634 -2.310", "Ti -0.110 -3.476 2.331", "Ti -3.065 1.643 2.331", "Ti -0.110 -3.477 -2.335", "Ti -3.066 1.644 -2.335", "Ti -0.112 -0.065 4.618", "Ti -0.113 -0.065 -4.630", "Ti 4.293 -0.907 -2.321", "Ti 1.360 4.171 -2.321", "Ti 4.313 2.490 -0.004", "Ti 2.822 -3.444 2.308", "Ti -1.572 4.166 2.308", "Ti 2.822 -3.444 -2.311", "Ti -1.572 4.165 -2.311", "Ti -0.101 5.022 -0.004", "Ti 4.299 -2.598 -0.004"]}, "notes_on_the_results": {"doubts": ["In r²SCAN the DFT code warned of cancelled_moments.", "In PBEsol the largest moments at the main sites are 0, 0 and 0 μB, unlike r²SCAN's, so its energies are of another magnetic state.", "In RPBE the largest moments at the main sites are 0.75, 0.75 and 0.83 μB, unlike r²SCAN's, so its energies are of another magnetic state.", "r²SCAN gave the host's atoms moments of up to 0.39 μB, though it isn't a magnet. It tends to overstate metals' magnetism.", "Every method takes the structures that r²SCAN prefers. At one or more sites, PBEsol prefers another form or spin, so from its own lowest structures its energies would differ."]}, "run_times": ["r²SCAN relaxation of the perfect crystal, in the DFT code (2 atoms): 17 s on 8 vCPUs (AMD EPYC).", "r²SCAN relaxation of a fault, with single points of it and of the perfect crystal, in the DFT code (10 atoms): 127 s on 16 vCPUs (AMD EPYC).", "a search of a guest's sites and forms on the learned potential PET-MAD (120 atoms): 35 s on 16 vCPUs (Intel Xeon).", "r²SCAN runs of the wide cell without a guest, in the DFT code, 2 runs (120 atoms): 155 to 194 s each on 16 vCPUs (AMD EPYC, Intel Xeon Platinum 8175M).", "r²SCAN relaxation and single point of a guest at one site, in the DFT code, 12 runs (120 atoms): 75 to 139 s each on one H100.", "PBEsol search for the perfect crystal's volume, in the DFT code (2 atoms): 5 s on 8 vCPUs (AMD EPYC).", "PBEsol single points on r²SCAN's structures, in the DFT code, 3 runs (120 atoms): 755 to 858 s each on 16 vCPUs (Intel Xeon, Intel Xeon 6975P-C).", "RPBE search for the perfect crystal's volume, in the DFT code (2 atoms): 7 s on 8 vCPUs (AMD EPYC).", "RPBE single points on r²SCAN's structures, in the DFT code, 3 runs (120 atoms): 690 to 1,103 s each on 16 vCPUs (AMD EPYC)."]}